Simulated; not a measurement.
{"formula": "Y5ZrZn6", "space_group": "Cmmm", "property": "altermagnetism and spin splitting", "method": {"name": "r²SCAN", "program": "dft", "known_error": "Its classing of a given order agreed with a second analysis for all 137 antiferromagnets in our tests, so it is as sure as the calculated order and structure."}, "notes": ["In the calculated order, spins are opposed in all of the Zr–Zr pairs at 4.97 Å and in none at 7.04 Å. The real crystal's pattern can be another.", "The remaining notes are on the crystal's structure and ground state.", "r²SCAN can give a metal moments that are too large, or that the real one lacks, and can choose the wrong order."], "structure": {"cell": {"a": 4.975, "b": 14.977, "c": 7.035}, "sites": [["Y", "2a", 0, 0, 0], ["Y", "4i", 0, 0.3303, 0], ["Y", "4j", 0, 0.3346, 0.5], ["Zr", "2d", 0, 0, 0.5], ["Zn", "4l", 0, 0.5, 0.2591], ["Zn", "8n", 0, 0.1605, 0.2596]], "relaxed_in": "r²SCAN", "starting_structure": "a calculated one from the Alexandria database"}, "values": {"is_altermagnet": false, "largest_spin_moment_within_a_sphere_μB": 0.49}, "ground_state": {"method": "r²SCAN", "program": "dft", "energy_above_hull_meV_per_atom": 25, "magnetic_order": "antiferromagnetic"}, "notes_on_the_results": {"notes": ["It isn't an altermagnet, since a translation takes one spin's atoms to the other's, which makes the two spins' bands the same at every k-point. None of the orders that were searched is one."]}}